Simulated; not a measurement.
{"material": "rutile TiO₂ with 1 Ga for Ti and 1 V for Ti in 8 formula units, in the lowest arrangement found, stress-free", "wanted": "its permittivity, soft modes and gap, as a capacitor's dielectric", "series": ["rutile TiO₂ with 1 M for Ti and 1 V for Ti in 8 formula units, in the lowest arrangement found, stress-free: M changes", "rutile TiO₂ with 1 Ga for Ti in 8 formula units, made neutral, in the lowest arrangement found, stress-free: what makes it neutral changes", "rutile TiO₂ with 1 Ga for Ti and 1 M for Ti in 8 formula units, in the lowest arrangement found, stress-free: M changes", "rutile TiO₂ with n times 1 Ga for Ti and 1 V for Ti, in the lowest arrangement found, stress-free: the share changes"], "method": "Plane-wave PAW DFT in VASP 6.6.1 (a patched build, r10), at 0 K and without spin, in a neutral periodic cell, Ti₆GaVO₁₆. It has a cutoff of 600 eV, mostly the GW potentials, a correction for Pulay stress, and 16 k-points, moved a quarter of a step off Γ. The learned potential PET-MAD relaxed all 4 distinct arrangements of the added and missing atoms. It then searched for distortions from 37 shaken starts, and PBEsol relaxed its lowest 3 minima and went on from the lowest. Each functional relaxed the atoms and the lattice itself, and went on downhill wherever a vibration at Γ was unstable, alone or with a strain, whose stiffness was taken from the learned potential. So only distortions with this cell's period were tried. Force constants are by central differences: along all 69 directions in PBEsol, and along the soft and polar ones (9 in r²SCAN+rVV10 and 9 in the LDA) in the others, with PBEsol's between the rest. Optical permittivities and Born charges are by perturbation theory, which VASP doesn't have for meta-GGAs. So each permittivity that is labelled r²SCAN+rVV10 has that functional's structure and forces, but PBEsol's optical part and Born charges on that structure. For fields of 1 MV/cm, the atoms are relaxed at fixed strain under the field's forces on their zero-field Born charges, with the symmetry that the field leaves. Gaps are on a finer mesh through Γ. A hybrid's is for the r²SCAN+rVV10 structure, as PBEsol's gap there plus the hybrid's change from it on a coarse mesh. The dielectric-dependent hybrid is PBE0 with its share of exact exchange set to 1 over PBEsol's mean optical permittivity there. In r²SCAN+rVV10 the force on an atom of Ga has a numerical ripple as it crosses the real-space grid. That was measured by sliding the whole crystal rigidly, at one k-point, and taken off the force constants, though some of it remains in the structure and in the values in a field. ", "definitions": "Permittivities are relative and at fixed strain, for one domain with classical ions at 0 K, and have no part from moving walls, hopping defects or carriers. a, b and c are the conventional axes of the ideal rutile structure, as this cell deforms them. Where it shears them, values along a, b and c are along the three perpendicular directions that lie nearest to them. A mean is a third of the trace. A numerical range is for every force constant being 0.1 eV/Å² stiffer or softer, and a permittivity is given as over a value where a direction that carries a dipole is too flat to resolve. The permittivity between two fields is the change in electric displacement over the change in field, each applied to the relaxed cell. An axis's soft mode is the lowest transverse vibration that gives at least a tenth of the ions' permittivity along it, or else the one that gives most. Where several give about a tenth, a slight change in the forces can change which that is. A negative frequency is an imaginary one. A polar distortion is one that allows a polarisation which the ions on their ideal sites wouldn't, and may be only a dopant's off-centring. Shifts are from the nearest ideal sites, less the anions' mean shift. Their polarisation has no part from the electrons, and includes that of the atoms that move around a dopant or vacancy, which isn't ferroelectricity. Space groups hold within 0.012 Å, and coordinations are Hoppe's effective ones. A cell's framework is the bonds of the cations on Ti's sites, up to 1.3 times each one's mean length. The cell counts as its phase while it keeps most of the ideal framework's bonds, gains few others, and keeps roughly its shape, so it may be tilted, distorted, or rebuilt around a dopant.", "known_errors": ["Against measurements, where the first method is judged by marks that were set beforehand. In these checks alone, a cell with any polar distortion counts as having a 1/ε of 0, since none of the measured crystals is ferroelectric.", "1/ε of rutile, anatase, SnO₂ and GeO₂ at room temperature, in r²SCAN+rVV10, PBEsol and the LDA: 7 values are off by a mean 27%, 31% and 21%, or with signs −23%, −31% and −19% (mark 20%). That misses.", "1/ε of rutile, titanates and BaZrO₃ under 50 K, in r²SCAN+rVV10, PBEsol and the LDA: 6 values are off by a mean 32%, 49% and 31%, or with signs −27%, −49% and −2.7% (mark 20%). That misses.", "1/ε between undoped oxides or their axes, in r²SCAN+rVV10, PBEsol and the LDA: 20 changes are off by 23%, 24% and 26% of their mean size (mark 50%); the sign is right in 20, 20 and 20 of 20 (mark 80%). That passes. Scored again afterwards, with each polar cell's own permittivity: 20 changes are off by 24%, 26% and 26% of their mean size; the sign is right in 20, 19 and 20 of 20.", "1/ε with doping or alloying, in rutile, perovskites and MgO, where Al in rutile has only a sign, in r²SCAN+rVV10, PBEsol and the LDA: 7 changes are off by 132%, 122% and 136% of their mean size (mark 50%); the sign is right in 8, 5 and 7 of 10 (mark 80%). That misses. Scored again afterwards, with each polar cell's own permittivity: 7 changes are off by 62%, 72% and 63% of their mean size; the sign is right in 8, 6 and 7 of 10.", "SrTiO₃'s permittivity between ±1 MV/cm at room temperature, from a fit that is probably extrapolated, and which of two directions in rutile a field lowers more, in r²SCAN+rVV10, PBEsol and the LDA: 1 value is off by 39%, 54% and 17%, or with signs 39%, 54% and 17% (mark 30%); the sign is right in 1, 1 and 1 of 1 (mark 100%). That misses.", "Undoped oxides' soft modes at room temperature, in r²SCAN+rVV10, PBEsol and the LDA: 11 values are off by a mean 17%, 27% and 15%, or with signs −14%, −27% and −9% (mark 15%). That misses.", "Undoped oxides' lattice constants at room temperature, in r²SCAN+rVV10, PBEsol and the LDA: 12 values are off by a mean 0.2%, 0.3% and 1.2%, or with signs −0.2%, −0.3% and −1.2% (mark 0.5%). That passes.", "Undoped oxides' optical permittivity, which for the first method is PBEsol's on its structure, in r²SCAN+rVV10, PBEsol and the LDA: 7 values are off by a mean 15%, 16% and 15%, or with signs 15%, 16% and 15% (mark 10%). That misses.", "Undoped oxides' gaps, mostly optical ones, in HSE06, the dielectric-dependent hybrid, r²SCAN+rVV10, PBEsol and the LDA: 18 values are off by a mean 8%, 6%, 29%, 42% and 40%, or with signs −2.6%, 3.0%, −29%, −42% and −40% (mark 10%); 11 changes are off by 38%, 20%, 38%, 48% and 43% of their mean size (mark 50%); the sign is right in 10, 11, 10, 9 and 10 of 11 (mark 80%). That passes.", "Undoped rutile TiO₂ is much too soft here. Its permittivity in r²SCAN+rVV10 is about 270 along a and 440 along c, against a measured 90 and 167 at room temperature, and 115 and 251 at 4 K (Samara and Peercy). So it probably turns polar too readily with strain or dopants. In PBEsol even the stress-free crystal distorts, by its vibration at (½, ½, ¼), which the real one doesn't.", "A ferroelectric cell's permittivity is that of one frozen domain. So a dopant or strain that makes it more polar can lower it here, and yet raise it at room temperature, by bringing the Curie point nearer. No such permittivity has a check against measurements.", "A finer k-mesh moved a soft mode's force constant by up to 0.1 eV/Å² in rutile, anatase and SrTiO₃, which is about 3% of a permittivity of 100, and 30% of one of 1,000. Equivalent axes can differ by as much. Four cases were repeated whole on finer meshes, which moved their gaps by under 1%.", "In the first 63 repeats in Quantum ESPRESSO, with other potentials, PBEsol's 1/ε differed by a median 3%. Soft crystals differed more: KTaO₃'s permittivity was about 330 here and 2,500 there, and BaO's 109 and 75.", "A doped cell is one arrangement, and not an average over them. So the arrangement, and the cell's shape, can decide the sign of a change, and of a trend with the share.", "The learned potential slightly favours polar forms. Of the first 135 cells that were searched again from another seed, two ended lower, by 1 and 4 meV per formula unit. "], "doubts": ["Some of these results are doubtful; see the notes after them."], "static_permittivity_along_a_b_c": {"r²SCAN+rVV10": [61.5, 56.9, 67.1], "PBEsol": [64.0, 57.8, 74.6], "LDA": [66.1, 60.8, 71.3]}, "mean_static_permittivity": {"r²SCAN+rVV10": 61.8, "PBEsol": 65.4, "LDA": 66.1}, "principal_static_permittivities": {"r²SCAN+rVV10": [50.4, 59.8, 75.4], "PBEsol": [52.1, 62.3, 81.8], "LDA": [52.5, 66.2, 79.5]}, "optical_permittivity_along_a_b_c": {"PBEsol on the r²SCAN+rVV10 structure": [6.73, 6.62, 7.84], "PBEsol": [6.65, 6.55, 7.81], "LDA": [6.92, 6.8, 8.0]}, "along c (the most polarisable axis in PBEsol)": {"static_permittivity's_numerical_range": {"r²SCAN+rVV10": [65.9, 68.3], "PBEsol": [73.1, 76.2], "LDA": [70.1, 72.6]}, "permittivity_between_fields_of_±1_MV_per_cm": {"r²SCAN+rVV10": 67.2, "PBEsol": 74.5, "LDA": 71.2}, "polarisation_gained_in_each_field_uC_per_cm2": {"r²SCAN+rVV10": [5.85, 5.86], "PBEsol": [6.41, 6.61], "LDA": [6.19, 6.24]}, "energy_stored_in_each_field_J_per_cm3": {"r²SCAN+rVV10": [2.92, 2.94], "PBEsol": [3.16, 3.32], "LDA": [3.08, 3.11]}}, "soft_mode_along_a_b_c_per_cm": {"r²SCAN+rVV10": [89, 89, 200], "PBEsol": [86, 116, 189], "LDA": [84, 84, 199]}, "its_share_of_the_ions'_permittivity": {"r²SCAN+rVV10": [0.24, 0.1, 0.44], "PBEsol": [0.23, 0.14, 0.45], "LDA": [0.24, 0.13, 0.41]}, "the_cell's_lowest_and_highest_optical_vibration_per_cm": {"PBEsol": [86, 826]}, "gap_eV": {"r²SCAN+rVV10": 2.0, "PBEsol": 1.75, "LDA": 1.66, "HSE06": 3.12, "dielectric-dependent hybrid": 2.93}, "dielectric-dependent_hybrid's_share_of_exact_exchange": 0.142, "space_group": {"r²SCAN+rVV10": "P1, with a polar distortion", "PBEsol": "P1, with a polar distortion", "LDA": "P1, with a polar distortion"}, "a_b_c_A": {"r²SCAN+rVV10": [4.589, 4.586, 2.943], "PBEsol": [4.601, 4.6, 2.933], "LDA": [4.552, 4.55, 2.911]}, "angles_deg": {"r²SCAN+rVV10": [90.0, 90.0, 89.2], "PBEsol": [90.0, 90.0, 89.2], "LDA": [90.0, 90.1, 89.4]}, "volume_per_formula_unit_A3": {"r²SCAN+rVV10": 30.97, "PBEsol": 31.04, "LDA": 30.15}, "mean_polar_shift_of_Ti_along_a_b_c_A": {"r²SCAN+rVV10": [-0.014, 0.024, -0.03], "PBEsol": [-0.015, 0.023, -0.032], "LDA": [-0.009, 0.024, -0.029]}, "polarisation_of_the_ions'_shifts_by_formal_charges_uC_per_cm2": {"r²SCAN+rVV10": 13.6, "PBEsol": 13.9, "LDA": 13.4}, "what_explains_them_in_r²SCAN+rVV10": {"by_element": {"Ti": {"mean_bond_A": 1.936, "shortest_bond_A": 1.805, "coordination": 5.6, "largest_shift_A": 0.21, "mean_PBEsol_born_charge_along_a_b_c_e": [5.68, 5.73, 7.0]}, "V": {"mean_bond_A": 1.79, "shortest_bond_A": 1.718, "coordination": 4.3, "largest_shift_A": 0.28, "mean_PBEsol_born_charge_along_a_b_c_e": [6.32, 5.09, 6.33]}, "Ga": {"mean_bond_A": 1.977, "shortest_bond_A": 1.951, "coordination": 6.0, "largest_shift_A": 0.03, "mean_PBEsol_born_charge_along_a_b_c_e": [3.49, 3.75, 4.56]}, "O": {"largest_shift_A": 0.11, "mean_PBEsol_born_charge_along_a_b_c_e": [-2.74, -2.7, -3.31]}}, "framework's_bonds": {"ideal": 48, "lost": 0, "new": 0}, "valence_edge": {"over_the_mean_potential_at_the_oxygen_cores_eV": 122.87, "elements'_shares": {"O": 0.98}}, "conduction_edge": {"over_the_mean_potential_at_the_oxygen_cores_eV": 124.87, "elements'_shares": {"V": 0.56, "Ti": 0.29, "O": 0.15}}}, "changes": {"from": "rutile TiO₂, stress-free", "1000 over the mean static permittivity": {"r²SCAN+rVV10": 13.1, "PBEsol": 13.2, "LDA": 11.0, "methods_agree_on_the_sign": "yes"}, "the permittivity between fields of ±1 MV/cm along the most polarisable axis": {"r²SCAN+rVV10": -236.8, "PBEsol": -340.5, "LDA": -200.8, "methods_agree_on_the_sign": "yes"}, "the gap, in eV": {"r²SCAN+rVV10": -0.21, "PBEsol": -0.12, "LDA": -0.18, "HSE06": -0.28, "dielectric-dependent hybrid": -0.07, "methods_agree_on_the_sign": "yes"}}, "r²SCAN+rVV10_structure": {"cell_A": [[4.619, 4.617, -0.002], [4.558, -4.556, -0.001], [-4.587, -0.029, -5.884]], "fractional_positions": {"Ti": "0.3692 0.8925 0.7642; 0.1171 0.6240 0.2640; 0.2823 0.2559 0.5027; 0.9885 0.9839 0.0028; 0.7261 0.7309 0.4901; 0.5250 0.5119 0.9986", "V": "0.9100 0.3534 0.7513", "Ga": "0.6184 0.1238 0.2486", "O": "0.3775 0.1823 0.7495; 0.3756 0.5734 0.7492; 0.0505 0.7518 0.4999; 0.4390 0.7487 0.4957; 0.1217 0.3209 0.2490; 0.1245 0.9304 0.2522; 0.1840 0.4920 0.9833; 0.8719 0.0801 0.7484; 0.8704 0.6786 0.7470; 0.5609 0.2576 0.5073; 0.9491 0.2603 0.5175; 0.6217 0.4285 0.2454; 0.2928 0.9995 0.9947; 0.6937 0.9992 0.9975; 0.6235 0.8199 0.2490; 0.8065 0.5004 0.9922"}}, "notes_on_the_results": {"doubts": ["In r²SCAN+rVV10, PBEsol and the LDA the cell is polar, so its permittivity may be a frozen ferroelectric's, and far from that at room temperature."]}, "run_times": ["a search with the learned potential PET-MAD, 3 runs (24 atoms): 93 to 113 s each on 16 vCPUs (AMD EPYC).", "PBEsol relaxation in VASP, 15 runs (24 atoms): 83 to 442 s each on 16 vCPUs (AMD EPYC, Intel Xeon).", "PBEsol forces on displaced atoms in VASP, 13 runs (24 atoms): 726 to 1,694 s each on 16 vCPUs (AMD EPYC, Intel Xeon).", "r²SCAN+rVV10 relaxation in VASP, 3 runs (24 atoms): 487 to 1,472 s each on 16 vCPUs (AMD EPYC, Intel Xeon).", "PBEsol permittivity and Born charges by perturbation theory in VASP, 3 runs (24 atoms): 965 to 1,338 s each on 16 vCPUs (AMD EPYC, Intel Xeon).", "r²SCAN+rVV10 forces on displaced atoms in VASP, 7 runs (24 atoms): 835 to 1,359 s each on 16 vCPUs (AMD EPYC).", "r²SCAN+rVV10 forces on a crystal that slides across the grid in VASP, 2 runs (24 atoms): 416 to 707 s each on 16 vCPUs (Intel Xeon).", "r²SCAN+rVV10 relaxation under constant forces in VASP, 2 runs (24 atoms): 1,465 to 1,629 s each on 16 vCPUs (AMD EPYC).", "r²SCAN+rVV10 levels on a fine mesh in VASP (24 atoms): 845 s on 16 vCPUs (AMD EPYC).", "PBEsol relaxation under constant forces in VASP, 2 runs (24 atoms): 285 to 296 s each on 16 vCPUs (AMD EPYC).", "PBEsol levels on a fine mesh in VASP, 4 runs (24 atoms): 329 to 573 s each on 16 vCPUs (AMD EPYC).", "LDA relaxation in VASP, 3 runs (24 atoms): 92 to 453 s each on 16 vCPUs (AMD EPYC).", "LDA forces on displaced atoms in VASP, 5 runs (24 atoms): 151 to 678 s each on 16 vCPUs (AMD EPYC, Intel Xeon).", "LDA permittivity and Born charges by perturbation theory in VASP (24 atoms): 881 s on 16 vCPUs (AMD EPYC).", "LDA relaxation under constant forces in VASP, 2 runs (24 atoms): 312 to 369 s each on 16 vCPUs (AMD EPYC).", "LDA levels on a fine mesh in VASP (24 atoms): 433 s on 16 vCPUs (AMD EPYC).", "HSE06 single point in VASP, 3 runs (24 atoms): 568 to 927 s each on 32 vCPUs (AMD EPYC).", "dielectric-dependent hybrid single point in VASP (24 atoms): 672 s on 32 vCPUs (AMD EPYC).", "a search with the learned potential PET-MAD (24 atoms): 97 s on 32 vCPUs (AMD EPYC)."]}